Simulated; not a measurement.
{"series": "Ions by the loss of Cl from MCl(SMe), in the gas", "what_changes": "the central atom, M", "about": "These values are gathered from the members' own records, and the series may have further members that aren't given here. A pair of members is compared in the methods that have both. The methods disagree on it if two put it in opposite orders, each by more than any stated margin, and it's otherwise too close to tell if one is within that margin. Signs are counted likewise. A percentage is null where the mean size is within the margin. Agreement between methods doesn't show that they're right.", "quantities": [{"quantity": "the threshold at 0 K of dissociative attachment, with the electron on what is lost, in eV", "methods_and_checks": ["A threshold is the least energy that an electron has to bring for the parts at rest, with no barrier or resonance calculated, and a negative one means that the step gives out energy. Single points in PySCF, in a triple-zeta basis with diffuse functions (quadruple zeta for CCSD(T)), on ωB97X-D3(BJ) structures, with a shared spin–orbit shift and, unless the value is vertical, zero-point energy. A member may never have been made. Each ion has the lowest form that any start reached. Other isomers weren't searched for, and may lie lower. Thresholds of attachment aren't checked against measurements."], "members": [{"member": "e⁻ + MgCl(SMe) → Mg(SMe) + Cl⁻", "ωB97M-V": 1.25, "PBE0-D3(BJ)": 1.11, "r²SCAN-D4": 1.14, "B2GP-PLYP-D3(BJ)": 1.18, "CCSD(T)": 1.26}, {"member": "e⁻ + AlCl(SMe) → Al(SMe) + Cl⁻", "ωB97M-V": -0.38, "PBE0-D3(BJ)": -0.08, "r²SCAN-D4": 0.09, "B2GP-PLYP-D3(BJ)": -0.17, "CCSD(T)": -0.22}, {"member": "e⁻ + SeCl(SMe) → Se(SMe) + Cl⁻", "ωB97M-V": -1.21, "PBE0-D3(BJ)": -1.13, "r²SCAN-D4": -1.2, "B2GP-PLYP-D3(BJ)": -1.22, "CCSD(T)": -1.19}, {"member": "e⁻ + TeCl(SMe) → Te(SMe) + Cl⁻", "ωB97M-V": -0.98, "PBE0-D3(BJ)": -0.9, "r²SCAN-D4": -0.97, "B2GP-PLYP-D3(BJ)": -0.97, "CCSD(T)": -0.95}], "agreement": {"margin": 0.05, "all methods": {"on_each_member's_sign": {"agree": 3, "disagree": 1}, "on_each_pair's_order": {"agree": 6, "disagree": 0}}, "PBE0-D3(BJ) against ωB97M-V": {"on_each_member's_sign": {"agree": 4, "disagree": 0}, "on_each_pair's_order": {"agree": 6, "disagree": 0}, "mean_difference": 0.08, "mean_absolute_difference_as_percent_of_the_mean_size": 15.7, "mean_absolute_difference_in_changes_between_members_as_percent_of_their_mean_size": 16.5}, "r²SCAN-D4 against ωB97M-V": {"on_each_member's_sign": {"agree": 3, "disagree": 1}, "on_each_pair's_order": {"agree": 6, "disagree": 0}, "mean_difference": 0.095, "mean_absolute_difference_as_percent_of_the_mean_size": 15.7, "mean_absolute_difference_in_changes_between_members_as_percent_of_their_mean_size": 21.8}, "B2GP-PLYP-D3(BJ) against ωB97M-V": {"on_each_member's_sign": {"agree": 4, "disagree": 0}, "on_each_pair's_order": {"agree": 6, "disagree": 0}, "mean_difference": 0.035, "mean_absolute_difference_as_percent_of_the_mean_size": 7.9, "mean_absolute_difference_in_changes_between_members_as_percent_of_their_mean_size": 10.8}, "CCSD(T) against ωB97M-V": {"on_each_member's_sign": {"agree": 4, "disagree": 0}, "on_each_pair's_order": {"agree": 6, "disagree": 0}, "mean_difference": 0.055, "mean_absolute_difference_as_percent_of_the_mean_size": 5.8, "mean_absolute_difference_in_changes_between_members_as_percent_of_their_mean_size": 5.8}}}, {"quantity": "the threshold at 0 K of dissociative ionisation, in eV", "methods_and_checks": ["A threshold is the least energy that an electron has to bring for the parts at rest, with no barrier or resonance calculated, and a negative one means that the step gives out energy. Single points in PySCF, in a triple-zeta basis with diffuse functions (quadruple zeta for CCSD(T)), on ωB97X-D3(BJ) structures, with a shared spin–orbit shift and, unless the value is vertical, zero-point energy. A member may never have been made. Each ion has the lowest form that any start reached. Other isomers weren't searched for, and may lie lower. The check that follows covers only the members that are marked as within it. On 16 measured thresholds of dissociative ionisation (of halomethanes, three hydrides and three carbonyls), ωB97M-V is off by a mean of 0.25 eV (2.1%), which passes the limit of 3% that was set beforehand, as do its trends."], "members": [{"member": "e⁻ + MgCl(SMe) → Mg(SMe)⁺ + Cl + 2 e⁻", "ωB97M-V": 11.81, "PBE0-D3(BJ)": 11.75, "r²SCAN-D4": 11.84, "B2GP-PLYP-D3(BJ)": 11.73, "CCSD(T)": 11.83}, {"member": "e⁻ + AlCl(SMe) → Al(SMe)⁺ + Cl + 2 e⁻", "ωB97M-V": 11.45, "PBE0-D3(BJ)": 11.55, "r²SCAN-D4": 11.66, "B2GP-PLYP-D3(BJ)": 11.47, "CCSD(T)": 11.59}, {"member": "e⁻ + SeCl(SMe) → Se(SMe)⁺ + Cl + 2 e⁻", "note": "In the reference determinant of CCSD(T), Se(SMe)⁺ is a mixture of spins (⟨S²⟩ is 0.41, against 0.00 for a pure singlet), which makes CCSD(T) less sure.", "ωB97M-V": 10.88, "PBE0-D3(BJ)": 10.92, "r²SCAN-D4": 10.88, "B2GP-PLYP-D3(BJ)": 10.74, "CCSD(T)": 10.78}, {"member": "e⁻ + TeCl(SMe) → Te(SMe)⁺ + Cl + 2 e⁻", "note": "The singlet of Te(SMe)⁺ lies too close to its triplet to be sure of its spin.", "ωB97M-V": 10.82, "PBE0-D3(BJ)": 10.77, "r²SCAN-D4": 10.72, "B2GP-PLYP-D3(BJ)": 10.67, "CCSD(T)": 10.77}], "agreement": {"margin": 0.05, "all methods": {"on_each_member's_sign": {"agree": 4, "disagree": 0}, "on_each_pair's_order": {"agree": 5, "disagree": 0, "too_close_to_tell": 1}}, "PBE0-D3(BJ) against ωB97M-V": {"on_each_member's_sign": {"agree": 4, "disagree": 0}, "on_each_pair's_order": {"agree": 6, "disagree": 0}, "mean_difference": 0.0075, "mean_absolute_difference_as_percent_of_the_mean_size": 0.6, "mean_absolute_difference_in_changes_between_members_as_percent_of_their_mean_size": 16.1}, "r²SCAN-D4 against ωB97M-V": {"on_each_member's_sign": {"agree": 4, "disagree": 0}, "on_each_pair's_order": {"agree": 6, "disagree": 0}, "mean_difference": 0.035, "mean_absolute_difference_as_percent_of_the_mean_size": 0.8, "mean_absolute_difference_in_changes_between_members_as_percent_of_their_mean_size": 27.1}, "B2GP-PLYP-D3(BJ) against ωB97M-V": {"on_each_member's_sign": {"agree": 4, "disagree": 0}, "on_each_pair's_order": {"agree": 6, "disagree": 0}, "mean_difference": -0.0875, "mean_absolute_difference_as_percent_of_the_mean_size": 0.9, "mean_absolute_difference_in_changes_between_members_as_percent_of_their_mean_size": 16.1}, "CCSD(T) against ωB97M-V": {"on_each_member's_sign": {"agree": 4, "disagree": 0}, "on_each_pair's_order": {"agree": 5, "disagree": 0, "too_close_to_tell": 1}, "mean_difference": 0.0025, "mean_absolute_difference_as_percent_of_the_mean_size": 0.7, "mean_absolute_difference_in_changes_between_members_as_percent_of_their_mean_size": 22.3}}}, {"quantity": "the threshold at 0 K of dissociative attachment, with the electron on what remains, in eV", "methods_and_checks": ["A threshold is the least energy that an electron has to bring for the parts at rest, with no barrier or resonance calculated, and a negative one means that the step gives out energy. Single points in PySCF, in a triple-zeta basis with diffuse functions (quadruple zeta for CCSD(T)), on ωB97X-D3(BJ) structures, with a shared spin–orbit shift and, unless the value is vertical, zero-point energy. A member may never have been made. Each ion has the lowest form that any start reached. Other isomers weren't searched for, and may lie lower. Thresholds of attachment aren't checked against measurements."], "members": [{"member": "e⁻ + MgCl(SMe) → Mg(SMe)⁻ + Cl", "ωB97M-V": 3.41, "PBE0-D3(BJ)": 3.31, "r²SCAN-D4": 3.49, "B2GP-PLYP-D3(BJ)": 3.39, "CCSD(T)": 3.34}, {"member": "e⁻ + AlCl(SMe) → Al(SMe)⁻ + Cl", "ωB97M-V": 3.0, "PBE0-D3(BJ)": 2.97, "r²SCAN-D4": 3.1, "B2GP-PLYP-D3(BJ)": 3.02, "CCSD(T)": 2.92}, {"member": "e⁻ + SeCl(SMe) → Se(SMe)⁻ + Cl", "ωB97M-V": 0.57, "PBE0-D3(BJ)": 0.68, "r²SCAN-D4": 0.68, "B2GP-PLYP-D3(BJ)": 0.52, "CCSD(T)": 0.47}, {"member": "e⁻ + TeCl(SMe) → Te(SMe)⁻ + Cl", "ωB97M-V": 0.68, "PBE0-D3(BJ)": 0.77, "r²SCAN-D4": 0.79, "B2GP-PLYP-D3(BJ)": 0.67, "CCSD(T)": 0.61}], "agreement": {"margin": 0.05, "all methods": {"on_each_member's_sign": {"agree": 4, "disagree": 0}, "on_each_pair's_order": {"agree": 6, "disagree": 0}}, "PBE0-D3(BJ) against ωB97M-V": {"on_each_member's_sign": {"agree": 4, "disagree": 0}, "on_each_pair's_order": {"agree": 6, "disagree": 0}, "mean_difference": 0.0175, "mean_absolute_difference_as_percent_of_the_mean_size": 4.3, "mean_absolute_difference_in_changes_between_members_as_percent_of_their_mean_size": 6.9}, "r²SCAN-D4 against ωB97M-V": {"on_each_member's_sign": {"agree": 4, "disagree": 0}, "on_each_pair's_order": {"agree": 6, "disagree": 0}, "mean_difference": 0.1, "mean_absolute_difference_as_percent_of_the_mean_size": 5.2, "mean_absolute_difference_in_changes_between_members_as_percent_of_their_mean_size": 0.9}, "B2GP-PLYP-D3(BJ) against ωB97M-V": {"on_each_member's_sign": {"agree": 4, "disagree": 0}, "on_each_pair's_order": {"agree": 6, "disagree": 0}, "mean_difference": -0.015, "mean_absolute_difference_as_percent_of_the_mean_size": 1.3, "mean_absolute_difference_in_changes_between_members_as_percent_of_their_mean_size": 2.0}, "CCSD(T) against ωB97M-V": {"on_each_member's_sign": {"agree": 4, "disagree": 0}, "on_each_pair's_order": {"agree": 6, "disagree": 0}, "mean_difference": -0.08, "mean_absolute_difference_as_percent_of_the_mean_size": 4.2, "mean_absolute_difference_in_changes_between_members_as_percent_of_their_mean_size": 0.9}}}]}